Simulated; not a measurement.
{"formula": "CsPOS2", "space_group": "Immm", "property": "refractive index and optical absorption", "method": {"name": "r²SCAN+rVV10 by independent particles, moved to HSE06's gap, without excitons, local fields, phonons or spin–orbit coupling", "program": "dft", "known_error": "In our tests on 54 crystals with direct gaps over 1.2 eV, it missed the refractive index measured below the gap by 3% on average, while Abbe numbers were about a quarter too high, and absorption near the edge was often only half the measured."}, "notes": ["The remaining notes are on the crystal's structure and ground state.", "The gap in r²SCAN+rVV10 is typically 20 to 30% too narrow, by our tests."], "structure": {"cell": {"a": 6.91, "b": 9.009, "c": 9.172}, "sites": [["Cs", "4i", 0, 0, 0.2522], ["P", "4g", 0, 0.3643, 0], ["O", "4j", 0.5, 0, 0.3765], ["S", "8n", 0.2434, 0.2539, 0]], "relaxed_in": "r²SCAN+rVV10", "starting_structure": "a calculated one, made by putting other elements into a structure from the Materials Project or the Crystallography Open Database and relaxing it with the learned potential PET-OMat"}, "values": {"refractive_index_at_long_wavelengths": 1.8, "electronic_permittivity": 3.24, "refractive_index_at_589_nm": 1.84, "refractive_index_at_589_nm_by_polarisation": {"along a": 2.01, "along b": 1.81, "along c": 1.69}, "birefringence_at_long_wavelengths": 0.282, "birefringence_at_589_nm": 0.324, "abbe_number": 27, "onset_of_direct_absorption_at_1_per_μm_eV": 4.64, "onset_above_band_gap_eV": 0.51, "onset_of_direct_absorption_at_10_per_μm_eV": 4.78, "direct_absorption_at_589_nm_per_μm": 0, "efficiency_of_an_ideal_solar_cell_0.5_μm_thick_by_direct_absorption_percent": 0.0}, "ground_state": {"method": "r²SCAN+rVV10", "program": "dft", "energy_above_hull_meV_per_atom": 42, "magnetic_order": "none"}, "notes_on_the_results": {"notes": ["Every transition is moved up by 0.75 eV, which makes the least direct gap 4.12 eV, as in HSE06. That is also its band gap.", "The transition across r²SCAN+rVV10's least direct gap, at Γ, is forbidden or nearly so: its Kane energy 2|p|²/m is under 0.01 eV. The first transition at that point whose mean Kane energy is 1 eV or more lies 0.57 eV higher.", "Direct absorption that is under 1 per μm, but can still matter in a thick piece, begins at the least direct gap of 4.12 eV.", "Some polarisation reaches 1 per μm at 4.51 eV, and at 5.62 eV all of them do, a spread of 1.11 eV. By axis, it is first reached at 4.51 eV along a, 5.31 eV along b and 5.62 eV along c.", "Up to 11 eV, the mean ε₂, smoothed by 0.1 eV, has peaks of 1.8 at 5.0 eV, 1.8 at 5.6 eV, 3.9 at 7.1 eV and 4.2 at 9.3 eV.", "The onsets share the error of HSE06's gap. In our tests on crystals other than halides to which it gave 4 to 6 eV, HSE06 missed 14 measured band gaps by 0.4 eV on average, nearly always too narrow, and 28 edges of absorption by as much, either way."]}, "run_times": {"this_property": ["HSE06 single point with band energies (10 atoms, 3×3×3 k-mesh, bands at 2 k-points): 9 s on 16 vCPUs (AMD EPYC).", "r²SCAN+rVV10 single point with independent-particle optics (10 atoms, 72 k-points, 36-point k-mesh for the optics, 83 bands, k·p interpolation between the k-points): 51 s on 4 vCPUs (Intel Xeon).", "r²SCAN+rVV10 single point with independent-particle optics (10 atoms, 72 k-points, 1 k-point for the optics, 22 empty bands): 34 s on 4 vCPUs (Intel Xeon).", "Together these used 8.1 vCPU-minutes."]}}